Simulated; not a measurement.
{"formula": "AlSb", "space_group": "F-43m", "property": "relaxed structure and ground state", "method": {"name": "r²SCAN+D4", "program": "dft", "in_general": "The crystal is relaxed with density functional theory in a plane-wave PAW code, using r²SCAN+D4, with spin. That is r²SCAN, a meta-GGA functional, with the D4 correction for dispersion forces. DFT starts from a learned potential's guess (PET-MAD or PET-OMat) where that lies near the starting structure, and from the starting structure too where the guess goes far. A few collinear magnetic orders are tried wherever a moment survives, and the relaxation keeps the starting symmetry unless such an order lowers it. All this is at 0 K, for perfectly ordered crystals, without zero-point energy, spin–orbit coupling or a Hubbard U. D4 adds an attraction between pairs of atoms, whose strength goes by their elements, their numbers of neighbours and their estimated charges, and a term for triples. For many elements the pairs' strength can change abruptly with the number of neighbours, which put steps of up to 40 meV per atom in the energies of their measured crystals as we scaled the cells. Such steps turned up with Be, Na, Mg, K, Ca, Cr, Mn, Fe, Co, Ni, Rb, Sr, Tc, Ru, Pd, In, Sn, Cs, Ba, Eu, Re, Os, Tl and Pb, though seldom with some of them. Smaller ones, of up to about 7 meV per atom, also turned up with some of the other elements, most often Mo and W."}, "values": {"volume_Å3_per_atom": 29.17, "density_g_per_cm3": 4.23, "formation_energy_eV_per_atom": -0.242, "band_gap_eV": 1.49, "least_direct_gap_eV": 2.12, "magnetic_order": "none"}, "structure": {"cell": {"a": 6.157}, "sites": [["Al", "4a", 0, 0, 0], ["Sb", "4c", 0.25, 0.25, 0.25]], "relaxed_in": "r²SCAN+D4", "starting_structure": "a measured one from the Crystallography Open Database", "before_relaxation": {"space_group": "F-43m", "cell": {"a": 6.126}, "sites": [["Al", "4a", 0, 0, 0], ["Sb", "4c", 0.25, 0.25, 0.25]]}}, "measured": ["Measured at an unlisted temperature: a = 6.135 Å (Wyckoff, Crystal Structures, volume 1, 1963; COD 9008832). The relaxed volume is 1.1% larger.", "The calculation began from the structure of COD 1010152 (Owen and Preston, Proceedings of the Physical Society of London, 1923, doi:10.1088/1478-7814/36/1/339)."], "notes_on_the_results": {"notes": ["Relaxed AlSb: space group F-43m, 2 atoms in the primitive cell, 29.17 Å³ per atom, 4.23 g/cm³", "Neighbours: Al has 4 Sb at 2.67 Å [tetrahedron]. Sb has 4 Al at 2.67 Å [tetrahedron].", "Formation energy: −0.242 eV per atom, from fcc Al (space group Fm-3m) and rhombohedral Sb (space group R-3m).", "Magnetism: no moments survive from a start with parallel spins.", "Band gap (r²SCAN+D4): 1.49 eV, indirect, from Γ to a point near k = (0.89, 0, 0). The least direct gap is 2.12 eV, at Γ. Here k is in the reciprocal axes of the conventional cell."]}, "run_times": {"this_calculation": ["r²SCAN+D4 single point, 2 runs (2 atoms): 1 s (9×9×9 k-mesh) and 3 s (6×6×6 k-mesh, spin-polarised) on 4 vCPUs (Intel Xeon).", "r²SCAN+D4 relaxation (2 atoms, 6×6×6 k-mesh, 4 steps): 4 s on 4 vCPUs (Intel Xeon).", "r²SCAN+D4 single point with band energies, 2 runs (2 atoms, 6×6×6 k-mesh): 1 s (bands at 19 k-points) and 2 s (bands at 46 k-points) on 4 vCPUs (Intel Xeon).", "Together these used 44 vCPU-seconds."]}}